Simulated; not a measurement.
{"formula": "Ba4CuSb3O12", "space_group": "Im-3m", "property": "electronic permittivity and Born charges", "method": {"name": "HSE06 perturbation theory, with the ions held, on the structure from r²SCAN", "program": "dft", "known_error": "In our tests of HSE06 on 15 magnetic insulators, beside four in which it gave no value or didn't finish, the electronic permittivity was typically 6% from the measured one, and no crystal's mean error was much over 10%, except in two compounds of Eu, whose values were 20 and 51% too high."}, "notes": ["HSE06, or a U, can also open a gap in a crystal that is really a metal, and an insulator's response then doesn't apply to it.", "The remaining notes are on the crystal's structure and ground state.", "r²SCAN binds monovalent Cu in oxides too weakly against divalent Cu and the metal, by about 0.1 eV for each Cu atom in our test against measurement. So it makes Cu₂O unstable against CuO and Cu, though the real one is stable.", "Without a U, r²SCAN can turn an insulating oxide or halide with moments into a metal.", "r²SCAN can give a metal moments that are too large, or that the real one lacks, and can choose the wrong order."], "caution": "Some of these results are doubtful; see the notes after them.", "values": {"electronic_permittivity": null, "refractive_index": null, "principal_refractive_indices": null, "birefringence": null, "reflectance_below_the_gap": null, "electronic_polarisability_Å3_per_formula_unit": null, "electronic_permittivity_tensor": null, "born_charges_e": null}, "structure": {"cell": {"a": 8.258}, "sites": [["Ba", "8c", 0.25, 0.25, 0.25], ["Cu", "2a", 0, 0, 0], ["Sb", "6b", 0, 0.5, 0.5], ["O", "12d", 0.25, 0, 0.5], ["O", "12e", 0.2659, 0, 0]], "relaxed_in": "r²SCAN", "starting_structure": "a calculated one from the Alexandria database"}, "ground_state": {"method": "r²SCAN", "program": "dft", "energy_above_hull_meV_per_atom": 2, "magnetic_order": "ferromagnetic", "kind_of_order_is_decided_in_this_method": false}, "notes_on_the_results": {"notes": ["No permittivity is given. In HSE06 the crystal doesn't keep its magnetic order.", "The crystal has no gap in r²SCAN, and a separate run found one of 0.16 eV in HSE06. That gap is without spin–orbit coupling, which could narrow or close it.", "The remaining notes are on the crystal's structure and ground state.", "The magnetic order is undecided, since no order with opposed spins was tried."]}, "run_times": {"this_property": ["HSE06 single point, 2 runs (20 atoms, 3×3×3 k-mesh, spin-polarised): 28 to 31 s each on 16 vCPUs (AMD EPYC)."]}}